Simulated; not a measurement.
{"formula": "C17H17ClN2O", "space_group": "P-1", "property": "relaxed structure and formation energy", "method": {"name": "r²SCAN+rVV10", "program": "dft", "known_error": "On molecular and organic crystals with hydrogen in our tests, none with a Hubbard U, it put 14 formation energies 0.1 eV per atom below their measured enthalpies, and made volumes 5% too small, on average. Its competing phases and elements may have used any of our builds. Put on one zero, their energies agreed within 0.13 meV per atom in nine of ten, but about one magnetic run in fifty ended in another state."}, "notes": ["The hull is built from a list of measured and predicted phases of these elements, in the same method. Most of those were relaxed by a learned potential and then loosely by DFT, which in a few left the potential's cell as it was.", "The formation energy leaves out zero-point energy, which matters with so much hydrogen, and in our tests those of compounds rich in N–H bonds lay 0.06 to 0.19 eV per atom below their measured enthalpies.", "The cohesive energy is relative to free atoms, and not to free molecules.", "An organic compound can lie far above the hull and still keep, since its bonds change only over high barriers.", "The groups are judged by their atoms' distances, and leave out bonds to metals.", "A label such as C1 counts that element's sites, in the structure's order.", "The formation energy is relative to graphite, H₂ molecules, O₂ molecules, N₂ molecules and Cl₂ molecules.", "Our list of phases has no other structure of this formula, so none was compared.", "In a crystal of molecules, the gap in r²SCAN+rVV10 was typically 35 to 45% narrower than by G₀W₀ in our tests."], "structure": {"cell": {"a": 6.835, "b": 9.739, "c": 10.838, "alpha": 88.02, "beta": 85.48, "gamma": 86.29}, "sites": [["C", "2i", -0.0112, 0.3078, 0.154], ["C", "2i", -0.014, 0.4436, 0.1896], ["C", "2i", 0.0207, 0.2318, 0.9462], ["C", "2i", 0.0384, 0.8675, 0.3792], ["C", "2i", 0.0428, 0.1508, 0.7314], ["C", "2i", 0.0727, 0.805, 0.1641], ["C", "2i", 0.0847, 0.2043, 0.2227], ["C", "2i", 0.076, 0.475, 0.2947], ["C", "2i", 0.1765, 0.2371, 0.3266], ["C", "2i", 0.173, 0.373, 0.3646], ["C", "2i", 0.2406, 0.8385, 0.3835], ["C", "2i", 0.2771, 0.7786, 0.1695], ["C", "2i", 0.2772, 0.4104, 0.474], ["C", "2i", 0.3169, 0.7466, 0.9454], ["C", "2i", 0.352, 0.891, 0.8915], ["C", "2i", 0.3612, 0.7955, 0.2821], ["C", "2i", 0.4307, 0.6378, 0.8663], ["H", "2i", 0.0505, 0.0988, 0.5395], ["H", "2i", 0.0871, 0.4761, 0.8648], ["H", "2i", 0.0892, 0.0987, 0.1936], ["H", "2i", 0.0719, 0.5809, 0.3229], ["H", "2i", 0.1994, 0.1319, 0.7387], ["H", "2i", 0.2287, 0.5137, 0.5042], ["H", "2i", 0.2545, 0.156, 0.3779], ["H", "2i", 0.252, 0.3382, 0.5521], ["H", "2i", 0.2775, 0.9702, 0.9502], ["H", "2i", 0.2976, 0.9026, 0.7994], ["H", "2i", 0.3974, 0.6498, 0.7697], ["H", "2i", 0.3988, 0.5347, 0.9011], ["H", "2i", 0.4359, 0.4078, 0.4509], ["H", "2i", 0.4127, 0.3495, 0.1286], ["H", "2i", 0.5097, 0.9058, 0.8835], ["H", "2i", 0.517, 0.7717, 0.2888], ["H", "2i", 0.4651, 0.27, 0.9302], ["O", "2i", 0.2019, 0.2325, 0.9471], ["N", "2i", 0.1017, 0.7252, 0.9552], ["N", "2i", 0.3861, 0.729, 0.0692], ["Cl", "2i", 0.3423, 0.8574, 0.5236]], "relaxed_in": "r²SCAN+rVV10", "before_relaxation": {"source": "a measured one from the Crystallography Open Database", "space_group": "P-1", "cell": {"a": 6.886, "b": 10.017, "c": 11.272, "alpha": 89.26, "beta": 84.17, "gamma": 85.45}, "sites": [["C", "2i", 0.0017, 0.3068, 0.1545], ["C", "2i", 0.0087, 0.4397, 0.1841], ["C", "2i", 0.0311, 0.2356, 0.9503], ["C", "2i", 0.0372, 0.8668, 0.361], ["C", "2i", 0.0473, 0.1558, 0.7418], ["C", "2i", 0.064, 0.8, 0.1544], ["C", "2i", 0.0824, 0.2074, 0.2249], ["C", "2i", 0.0929, 0.4716, 0.2855], ["C", "2i", 0.1678, 0.2407, 0.3251], ["C", "2i", 0.1735, 0.3737, 0.3578], ["C", "2i", 0.239, 0.8416, 0.3586], ["C", "2i", 0.2674, 0.7761, 0.1539], ["C", "2i", 0.2704, 0.4109, 0.4653], ["C", "2i", 0.3031, 0.7459, 0.9371], ["C", "2i", 0.3353, 0.8873, 0.8902], ["C", "2i", 0.3548, 0.7968, 0.2583], ["C", "2i", 0.4142, 0.6411, 0.8545], ["H", "2i", 0.0399, 0.1014, 0.5688], ["H", "2i", 0.044, 0.4914, 0.8647], ["H", "2i", 0.0791, 0.116, 0.2043], ["H", "2i", 0.0955, 0.5631, 0.306], ["H", "2i", 0.1853, 0.1407, 0.7417], ["H", "2i", 0.2225, 0.5021, 0.4901], ["H", "2i", 0.2236, 0.1716, 0.3725], ["H", "2i", 0.2392, 0.3482, 0.5306], ["H", "2i", 0.2658, 0.9532, 0.9461], ["H", "2i", 0.285, 0.899, 0.8121], ["H", "2i", 0.3749, 0.6545, 0.7738], ["H", "2i", 0.3842, 0.5516, 0.8832], ["H", "2i", 0.4126, 0.4067, 0.4451], ["H", "2i", 0.4448, 0.3503, 0.1468], ["H", "2i", 0.4756, 0.9003, 0.8823], ["H", "2i", 0.4922, 0.7801, 0.2598], ["H", "2i", 0.498, 0.277, 0.949], ["O", "2i", 0.2111, 0.2377, 0.9465], ["N", "2i", 0.0883, 0.7263, 0.9505], ["N", "2i", 0.3739, 0.7245, 0.0535], ["Cl", "2i", 0.3477, 0.8684, 0.4878]]}}, "values": {"formation_energy_eV_per_atom": -0.119, "energy_above_hull_meV_per_atom": 184, "cohesive_energy_eV_per_atom": 4.97, "band_gap_eV": 2.9, "gap_is_direct": false, "least_direct_gap_eV": 2.96, "density_g_per_cm3": 1.39, "volume_Å3_per_atom": 9.44, "magnetic_order": "none", "covalent_groups_of_non_metals_per_formula_unit": {"C17H17ClN2O": 1}, "dimensions_of_bonding": 0, "is_polar": false, "nearest_neighbours_Å": {"H–N": 1.02, "C–H": 1.08, "C–O": 1.24, "C–N": 1.35, "C–C": 1.38, "C–Cl": 1.74}, "neighbours": {"C1 and C12": "2 C at 1.39 to 1.41 Å and 1 N at 1.35 to 1.43 Å", "C2, C4, C5, C7, C8, C9 and C16": "1 H at 1.08 to 1.09 Å and 2 C at 1.38 to 1.41 Å (C–C–C 118 to 121°)", "C3": "1 O at 1.24 Å, 1 N at 1.36 Å and 1 C at 1.46 Å", "C6 and C10": "3 C at 1.39 to 1.50 Å", "C11": "2 C at 1.38 and 1.40 Å (123° apart) and 1 Cl at 1.74 Å", "C13, C15 and C17": "3 H at 1.09 Å and 1 C at 1.50 to 1.53 Å", "C14": "2 N at 1.46 and 1.49 Å and 2 C at 1.52 and 1.53 Å", "H1, H2, H3, H4, H5, H6, H7, H8, H9, H10, H11, H12, H13, H14, H15 and H16": "1 C at 1.08 to 1.09 Å", "H17": "1 N at 1.02 Å, facing 1 O at 1.85 Å (N–H···O 168°)", "O": "1 C at 1.24 Å", "N1": "3 C (1 at 1.36, 1 at 1.43 and 1 at 1.49 Å)", "N2": "1 H at 1.02 Å and 2 C at 1.35 and 1.46 Å (C–N–C 121°)", "Cl": "1 C at 1.74 Å"}, "lowest_mixture_of_other_formulas": [{"formula": "C", "share_of_atoms": 0.395}, {"formula": "CH4", "space_group": "I-43m", "share_of_atoms": 0.263, "formation_energy_eV_per_atom": -0.258, "structure_is_from": "the Materials Project"}, {"formula": "NH3·H2O", "space_group": "Pbca", "share_of_atoms": 0.184, "formation_energy_eV_per_atom": -0.675}, {"formula": "NH4Cl", "space_group": "P-43m", "share_of_atoms": 0.158, "formation_energy_eV_per_atom": -0.706, "structure_is_from": "the Materials Project"}], "energy_above_that_mixture_meV_per_atom": 184}, "measured": ["Measured at 193 K: a = 6.886 Å, b = 10.017 Å, c = 11.272 Å, α = 89.26°, β = 84.17° and γ = 85.45° (Shi et al., Acta Crystallographica E, 2004; COD 2204827). The relaxed volume is 7.0% smaller. In the measured cell, the relaxed fractional coordinates put the farthest atom 0.42 Å from its measured place."], "notes_on_the_results": {"notes": ["DFT reaches this structure both by itself and after a learned potential has taken the relaxation's first steps. No distortion of lower symmetry was looked for, except any that an order of spins or orbitals brings, so the crystal may be unstable against one.", "Its volume ends 7% smaller than in the measured structure from which it began. The calculation leaves out thermal and zero-point expansion.", "The strongest bonds, judged by their lengths, form separate C₁₇H₁₇ON₂Cl groups, and the shortest contact between those is H–O at 1.85 Å. Between atoms other than H it is O–N at 2.86 Å.", "No moments survive from a start with parallel spins.", "The band gap is indirect, from the zone-boundary point k = (0.5, 0.5, 0) to Γ. The least direct gap lies at the zone-boundary point k = (0.5, 0.5, 0). Here k is in the reciprocal axes of the conventional cell."]}, "run_times": {"relaxation_and_ground_state": ["The learned potential PET-MAD, first guess at the structure, which DFT may not use (76 atoms): 70 s on 4 vCPUs (Intel Xeon).", "r²SCAN+rVV10 single point, 2 runs (76 atoms, 12 k-points, spin-polarised): 25 to 27 s each on 16 vCPUs (Intel Xeon).", "r²SCAN+rVV10 relaxation, 4 runs (76 atoms): from 9 s (18 k-points, 2 steps) to 34 s (12 k-points, 16 steps) on 16 vCPUs, summing to 94 s.", "r²SCAN+rVV10 single point with band energies, 2 runs (76 atoms, 18 k-points): 22 s (bands at 63 k-points) and 23 s (bands at 14 k-points) on 16 vCPUs (Intel Xeon).", "Together these used 56 vCPU-minutes."]}}